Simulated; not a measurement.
{"formula": "Y2IrPtIn4", "space_group": "Amm2", "property": "surface energy and work function", "of": {"face": "(0 0 1)", "terminations": ["Y, with 2 In at 0.71 Å and Ir at 1.50 Å beneath it as cut", "Y, with 2 In at 0.70 Å and Pt at 1.49 Å beneath it as cut"]}, "method": {"name": "r²SCAN on a slab", "program": "dft", "known_error": "In our r²SCAN tests, work functions were 0.2 eV too low on average and up to 0.7 (37 faces of 16 crystals), and five elements' mean surface energies within 21% of measurement; compounds' are untested."}, "notes": ["The surface stress is rough: in our test on one face of a metal, it went from 0.8 to 1.9 N/m with the mesh and the thickness.", "The cut breaks 23.7 Y–In (3.47 Å), 5.9 In–In (3.02 Å), 3.0 Y–Ir (3.00 Å) and 3.0 Y–Pt (2.99 Å) bonds per nm², for the two new faces together.", "The slab's two sides differ, so its energy and stress are their means, and any pair of numbers is in the order of the terminations.", "The slab is bare and stoichiometric. A learned potential (PET-OMat) chose its cut and starting positions, from which r²SCAN relaxed it, with its middle held. A reconstruction may have been missed, and no other thickness was tried.", "The values leave out spin–orbit coupling."], "values": {"mean_surface_energy_J_per_m2": 1.05, "work_function_eV": [3.36, 3.33], "mean_tensile_surface_stress_averaged_over_directions_N_per_m": 0.5, "outer_atoms_move_out_from_slab_middle_A": [{"Y": -0.32}, {"Y": -0.34}]}, "structure": {"cell": {"a": 7.7, "b": 4.382, "c": 10.4}, "sites": [["Y", "2a", 0, 0, 0], ["Y", "2b", 0.5, 0, 0.1445], ["Ir", "2a", 0, 0, 0.2887], ["Pt", "2b", 0.5, 0, 0.8568], ["In", "4c", 0.1983, 0, 0.7131], ["In", "4c", 0.2988, 0, 0.4324]], "relaxed_in": "r²SCAN", "starting_structure": "a calculated one from the Open Quantum Materials Database", "slab": {"atoms": 24, "thickness_A": 15.6, "surface_cell": {"a": 4.38, "b": 7.7, "gamma": 90.0}}}, "ground_state": {"method": "r²SCAN", "program": "dft", "energy_above_hull_meV_per_atom": 7, "magnetic_order": "none"}, "run_times": {"this_property": ["The learned potential PET-OMat, first guess at the structure, which DFT may not use (8 atoms): 8 s on 4 vCPUs (Intel Xeon).", "The learned potential PET-OMat, screening and relaxations of candidate slabs, 3 runs (at most 112 atoms): from 21 s (1 face) to 2.4 min (14 faces) on 16 vCPUs (Intel Xeon), summing to 3.4 min.", "r²SCAN relaxation in a fixed cell, 4 runs (cell with vacuum): from 24 s (16 atoms, 81 k-points, 6 steps) to 2.6 min (32 atoms, 35 k-points, 6 steps) on 16 vCPUs, summing to 5.1 min.", "r²SCAN single point, 8 runs: from 28 s (24 atoms, 104 k-points, cell with vacuum) to 2.7 min (32 atoms, 70 k-points, cell with vacuum) on 16 vCPUs, summing to 8.5 min.", "Together these used 4.5 vCPU-hours.", "These runs were for 4 cuts of its faces together."]}}